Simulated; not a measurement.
{"formula": "Sr2MgIr4Sn3", "space_group": "P-4m2", "property": "Mössbauer parameters", "of": {"nucleus": "193Ir"}, "method": {"name": "r²SCAN", "program": "dft", "known_error": "These runs use's own PAW data, which differ from the ground state's."}, "notes": ["Spin–orbit coupling is left out, which can move the gradients at and beside Ir and Sn. In our tests it moved some heavy elements' by next to nothing, and Bi's in Bi₂Se₃ by over half.", "Where the asymmetry is near 1, the signs and Vzz's axis say little."], "structure": {"cell": {"a": 4.417, "c": 11.161}, "sites": [["Sr", "2g", 0, 0.5, 0.2528], ["Mg", "1a", 0, 0, 0], ["Ir", "1c", 0.5, 0.5, 0.5], ["Ir", "1d", 0, 0, 0.5], ["Ir", "2g", 0, 0.5, 0.8651], ["Sn", "1b", 0.5, 0.5, 0], ["Sn", "2g", 0, 0.5, 0.6279]], "relaxed_in": "r²SCAN", "starting_structure": "a calculated one from the Alexandria database"}, "values": {"sites": {"Ir1": {"isomer_shift_mm_per_s": -0.77, "quadrupole_splitting_mm_per_s": 1.83, "Vzz_1e21_V_per_m2": 11.8, "asymmetry": 0, "Vzz_axis": "along c"}, "Ir2": {"isomer_shift_mm_per_s": -0.78, "quadrupole_splitting_mm_per_s": 1.72, "Vzz_1e21_V_per_m2": 11.1, "asymmetry": 0, "Vzz_axis": "along c"}, "Ir3": {"isomer_shift_mm_per_s": 0.73, "quadrupole_splitting_mm_per_s": -2.79, "Vzz_1e21_V_per_m2": -15.9, "asymmetry": 0.94, "Vzz_axis": "along c (towards a neighbouring Sn)"}}, "mean_isomer_shift_mm_per_s": -0.02}, "ground_state": {"method": "r²SCAN", "program": "dft", "energy_above_hull_meV_per_atom": 25, "magnetic_order": "none"}, "notes_on_the_results": {"notes": ["The parameters are for atoms at rest. Velocities are for the γ ray of 73 keV. The splitting has the sign of eQVzz, for the ground level's tabulated quadrupole moment Q of +751 mb (Stone, IAEA, INDC(NDS)-0833, 2021). A site's number counts its element's sites in the structure's order.", "By Löwdin's projections in the DFT code, Ir1's d orbitals hold 8.20 electrons, and dxy + dx²−y² − (dxz + dyz)/2 − dz² is −0.19, with z along the axis of Vzz; Ir2's d orbitals hold 8.20 electrons, and dxy + dx²−y² − (dxz + dyz)/2 − dz² is −0.20, with z along the axis of Vzz; Ir3's d orbitals hold 8.45 electrons, and dxy + dx²−y² − (dxz + dyz)/2 − dz² is +0.14, with z along the axis of Vzz. These counts move charge from anions to cations, so they compare only between sites with like neighbours, and to about 0.03 electron. A positive imbalance makes Vzz more positive, but uneven p orbitals, which aren't counted, often outweigh it.", "The isomer shift is against Ir metal, from the density at the nucleus by a straight line that is fitted to the measured shifts of 7 sites. So few sites make the known error itself unsure, and five of them are complex ions, which we calculated in salts of our own choice."]}, "run_times": {"this_property": ["r²SCAN single point with electric field gradients (10 atoms, 1,690 k-points): 3.5 min on 4 vCPUs (Intel Xeon).", "r²SCAN single point with electric field gradients on a coarser k-mesh as a check (10 atoms, 800 k-points): 62 s on 4 vCPUs (Intel Xeon).", "r²SCAN single point (10 atoms, 384 k-points): 36 s on 4 vCPUs (AMD EPYC).", "Together these used 21 vCPU-minutes."]}}